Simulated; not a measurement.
{"fragment": "WO(C2H4)Cl3", "formula": "WC2H4OCl3", "face": "W(110)", "about": "Part of a network of reactions for the thermal atomic layer deposition of W on itself. The slab was cut from the crystal at rev-vdW-DF2's lattice (a = 3.172 Å), and is 6.7 Å thick, with its lowest 50% of atoms held. In rev-vdW-DF2's tests of this slab with Cl, CO and an adatom, a finer k-mesh than the energies' moved an energy of adsorption by up to 0.04 eV (2.1%), a wider cell (where the site was the same) by 0.010 eV (0.5%), and more held layers by 0.02 eV (0.8%), where the percentages are of those energies' mean size.", "method": "Plane-wave PAW DFT. rev-vdW-DF2 made the structures and vibrations, from starts that learned potentials proposed, and r²SCAN+rVV10, optB88-vdW and RPBE are single points on those structures. optB88-vdW is close kin to rev-vdW-DF2, so their agreement shows little, and RPBE has no dispersion, so it binds large fragments too weakly. A star marks what is adsorbed. Each fragment is alone in its cell on a clean face, where a film that grows is crowded and rough. Energies are electronic, with no zero-point energy unless they say so. The slab is W64, with its lowest 32 atoms held, in a cell of 1.14 nm² by 25 Å, with a dipole correction. Its k-mesh is 3×3 for structures and 3×3 for energies, which are extrapolated from a Gaussian smearing of 0.2 eV. Each energy had a search for lower electronic states. rev-vdW-DF2's also tested for a magnet, and the other methods have spin only where it found one. Free molecules and solids were relaxed in rev-vdW-DF2 too, in cells and meshes of their own, and each method has one cutoff for them and the slab. Atoms count as bonded within 1.22 times the sum of their covalent radii plus 0.1 Å, and hollows of different stacking aren't told apart. Wavenumbers are with the slab held still, so by the reduced mass the stretch of a bond to one of its atoms is too low, by up to about half where that atom is much the lighter.", "search": "The learned potential PET-MAD relaxed 112 starts, which were made by docking it at random sites. It then tried 96 changes to the lowest. Another learned potential relaxed 144 more starts. DFT relaxed 6 of the proposed structures. Its state came from none of those searches' starts, but from a second search or a saddle's descent.", "known_errors": ["Against 9 binding energies of H, O and small molecules on Ru, Rh and Ir, derived from measurements, the mean absolute error was 0.33 eV (29% of the mean size) in rev-vdW-DF2, 0.49 (43%) in r²SCAN+rVV10, 0.33 (29%) in optB88-vdW and 0.29 (25%) in RPBE. In rev-vdW-DF2, all of them were too strong. RPBE's error is mostly that of NH₃ and two alkanes, which it binds too weakly or not at all. In rev-vdW-DF2, 7 differences between them of over 0.2 eV (0.61 on average) were 25% off, and 100% had the right sign. So rev-vdW-DF2 missed our pass mark (0.2 eV and 25%, with differences under 50% off and 85% right in sign). Trends between faces are barely tested. No measured case had a halogen, a precursor or a large ligand, or was on Mo or a compound.", "In all 26 whole reactions that were checked against tabulated enthalpies (of metal halides, carbonyls and RuO₄), all four methods put the way from the gaseous precursor to the film too far uphill, by a mean 1.6 to 1.9 eV a molecule (47% to 57% of the mean size). Their spread doesn't show this error, and how it's shared among the steps is unknown.", "A random 75 early fragments were searched again, about three times as hard and from another seed. In rev-vdW-DF2 that found a state over 0.1 eV lower (3% of a mean formation energy) in 6 of them, by at most 0.8 eV. The larger ones among them had had about 50 to 65 starts on PET-MAD, where later ones have 112."], "first_starts_that_became_something_else_on_PET-MAD": {"WO(C2H4)Cl2* + Cl*": 41, "WO(C2H4)Cl* + 2 Cl*": 37, "W(C2H4)Cl* + 2 Cl* + O*": 6, "WO(CH2CH)Cl* + 2 Cl* + H*": 3, "others": 4}, "formation_energy_eV": {"reaction": "W(solid) + 2 CH4(g) + 3 HCl(g) + H2O(g) → WO(C2H4)Cl3* + 4.5 H2(g)", "rev-vdW-DF2": -4.01, "r²SCAN+rVV10": -4.42, "optB88-vdW": -4.14, "RPBE": -1.35, "range": "3.07 eV, 88% of their mean size (0.41 eV without RPBE)", "signs": "agree"}, "in_rev-vdW-DF2": {"bonded": "W to 4 W; C to 1 W; C to 3 W; H to 1 W; Cl to 1 W (×2); O to 3 W", "bonds_to_the_slab_Å": {"W1–W(s)": [2.6, 2.76, 2.89, 3.13], "C2–W(s)": [2.3], "C5–W(s)": [2.32, 2.35, 2.41], "H7–W(s)": [2.1], "Cl8–W(s)": [2.48], "Cl10–W(s)": [2.53], "O11–W(s)": [2.08, 2.09, 2.27]}, "own_bonds_Å": {"W1–C2": 2.37, "C2–C5": 1.53, "C5–H7": 1.15, "W1–Cl8": 2.44, "W1–Cl9": 2.34, "W1–Cl10": 2.57, "W1–O11": 2.11}, "bader_charge_e": -2.2, "bader_charges_e": {"W1": 1.29, "C2": -0.39, "C5": -0.49, "Cl8": -0.54, "Cl9": -0.52, "Cl10": -0.54, "O11": -1.13}, "work_function_eV": {"clean": 5.02, "with_it": 5.1}, "d_band_centre_of_the_bonded_atoms_when_clean_eV": 0.0, "largest_move_of_a_slab_atom_Å": 0.16, "wavenumbers_cm-1": "40 65 101 103 112 138 146 154 212 217 225 276 290 301 307 332 360 417 441 503 591 645 859 987 1028 1119 1143 1275 1359 2438 2650 2852 2986", "poses_and_their_eV_above_it_on_the_structures_mesh": [["W to 4 W; C to 1 W; C to 3 W; H to 1 W; Cl to 1 W (×2); O to 3 W", 0.0], ["W to 4 W; C to 1 W; C to 3 W; H to 1 W (×2); Cl to 3 W; Cl to 2 W; O to 3 W", 0.15], ["W to 4 W; Cl to 1 W (×3); O to 3 W", 0.41], ["W to 3 W; Cl to 2 W (×2); Cl to 3 W; O to 3 W", 0.86]], "structure_Å": "W1 0.00 0.00 2.14; C2 -1.54 -1.79 2.38; H3 -0.92 -1.82 3.30; H4 -2.55 -1.47 2.67; C5 -1.52 -3.16 1.71; H6 -0.69 -3.79 2.14; H7 -2.48 -3.71 2.02; Cl8 -2.06 1.22 2.61; Cl9 0.69 0.88 4.20; Cl10 1.62 -1.94 2.63; O11 1.90 0.47 1.35; W(s) -1.22 -1.44 0.13; W(s) -2.09 1.17 0.13; W(s) 1.54 -1.42 0.15; W(s) 0.59 1.30 -0.04; W(s) -0.25 -4.03 -0.02; W(s) -3.03 -3.96 0.01; W(s) 3.39 1.18 0.06"}, "doubts": ["Some of these results are doubtful; see the notes after them."], "notes_on_the_results": {"doubts": ["In DFT 2 of its 6 starts didn't stay whole, and the lowest of those became WO(C2H4)Cl* + 2 Cl*, so this minimum may be a high and short-lived one, whose energy is no guide to how strongly the face binds it."]}, "run_times": ["a search for a fragment's poses with the learned potential PET-MAD (75 atoms): 810 s on 16 vCPUs (Intel Xeon).", "relaxations with a learned potential, and not DFT (75 atoms): 24 s on one shared H100.", "rev-vdW-DF2 relaxation of a slab, 7 runs (64 to 75 atoms): 78 to 632 s each on 16 vCPUs (AMD EPYC, Intel Xeon).", "rev-vdW-DF2 single point on a slab, with a search for lower electronic states, 3 runs (64 to 75 atoms): 122 to 385 s each on 16 vCPUs (AMD EPYC, Intel Xeon).", "r²SCAN+rVV10 single point on a slab, with a search for lower electronic states, 2 runs (64 to 75 atoms): 142 to 151 s each on 16 vCPUs (AMD EPYC).", "optB88-vdW single point on a slab, with a search for lower electronic states, 2 runs (64 to 75 atoms): 45 to 62 s each on 16 vCPUs (AMD EPYC).", "RPBE single point on a slab, with a search for lower electronic states, 2 runs (64 to 75 atoms): 29 to 162 s each on 16 vCPUs (AMD EPYC, Intel Xeon).", "rev-vdW-DF2 force constants of an adsorbate by finite differences in the DFT code, 2 runs (75 atoms): 855 to 2,508 s each on 16 vCPUs (AMD EPYC, Intel Xeon)."]}